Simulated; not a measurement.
{"formula": "Li4PbO4", "space_group": "Cmcm", "property": "band gap", "method": {"name": "HSE06, without phonons or spin–orbit coupling, but for the values that name the coupling", "program": "dft", "known_error": "In our tests on 150 semiconductors to which it gave 1 to 4 eV, HSE06 missed the measured gap by 0.3 eV on average, and was up to about 1 eV too narrow in ionic ones."}, "notes": ["The change that spin–orbit coupling makes to the gap is from HSE06 made self-consistent with it."], "values": {"band_gap_eV": 3.0, "gap_type": "direct", "valence_top_at": "Γ", "conduction_bottom_at": "Γ", "least_direct_gap_eV": 3.0, "band_gap_with_spin_orbit_eV": 3.02, "least_direct_gap_with_spin_orbit_eV": 3.02}, "structure": {"cell": {"a": 8.325, "b": 7.177, "c": 6.54}, "sites": [["Li", "8e", 0.1537, 0, 0], ["Li", "8g", 0.146, 0.2569, 0.25], ["Pb", "4c", 0, 0.6434, 0.25], ["O", "8f", 0, 0.2071, 0.0219], ["O", "8g", 0.2245, 0.5155, 0.25]], "relaxed_in": "r²SCAN", "starting_structure": "a measured one from the Crystallography Open Database"}, "ground_state": {"method": "r²SCAN", "program": "dft", "energy_above_hull_meV_per_atom": 0, "band_gap_eV": 1.95, "band_gap_with_spin_orbit_eV": 1.96, "magnetic_order": "none"}, "run_times": {"this_property": ["HSE06 single point, 2 runs (18 atoms): 8 s (3×3×3 k-mesh) and 15 s (64 k-points) on 16 vCPUs (AMD EPYC).", "HSE06+SOC single point (18 atoms, 3×3×3 k-mesh): 41 s on 16 vCPUs (AMD EPYC).", "Together these used 17 vCPU-minutes."]}}